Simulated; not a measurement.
{"formula": "Rb3K2InI6", "space_group": "C2/m", "property": "relaxed structure and formation energy", "method": {"name": "r²SCAN+rVV10", "program": "our DFT code"}, "notes": ["A learned potential took the relaxation's first steps, and DFT finished it. No distortion of lower symmetry was looked for, except any that an order of spins or orbitals brings, so the crystal may be unstable against one.", "The values with spin–orbit coupling rest on a further run, with no atom moved. All the others leave it out. In our tests on six compounds, our DFT code and VASP differed by 0.01 eV per atom on average in the coupling's effect on the formation energy.", "The hull is built from a list of measured and predicted phases of these elements, in the same method. Most of those were relaxed by a learned potential and then loosely by DFT, which in a few left the potential's cell as it was.", "A label such as Rb1 counts that element's sites, in the structure's order.", "The formation energy is relative to bcc Rb, bcc K, fcc In and solid I₂.", "Our list of phases has no other structure of this formula, so none was compared.", "The gap of a halide in r²SCAN+rVV10 is typically 25 to 35% too narrow, by our tests."], "values": {"formation_energy_eV_per_atom": -1.491, "energy_above_hull_meV_per_atom": 16, "cohesive_energy_eV_per_atom": 2.8, "band_gap_eV": 3.29, "gap_is_direct": true, "least_direct_gap_eV": 3.29, "density_g_per_cm3": 3.68, "volume_Å3_per_atom": 45.5, "magnetic_order": "none", "formation_energy_with_spin_orbit_eV_per_atom": -1.476, "band_gap_with_spin_orbit_eV": 3.21, "least_direct_gap_with_spin_orbit_eV": 3.21, "dimensions_of_bonding": 3, "is_polar": false, "nearest_neighbours_Å": {"K–I": 3.5, "In–I": 3.51, "Rb–I": 3.62}, "neighbours": {"Rb1 and Rb2": "6 I at 3.62 to 3.65 Å [RbI₆ octahedron]", "K": "6 I (1 at 3.50, 2 at 3.51 and 3 at 3.52 Å) [KI₆ octahedron]", "In": "6 I at 3.51 Å [InI₆ octahedron]", "I1": "1 In at 3.51 Å, 2 K at 3.51 Å and 3 Rb (2 at 3.62 and 1 at 3.65 Å)", "I2": "3 K at 3.52 Å and 3 Rb at 3.63 Å", "I3": "1 K at 3.50 Å, 2 In at 3.51 Å and 3 Rb (1 at 3.62 and 2 at 3.64 Å)"}, "lowest_mixture_of_other_formulas": [{"formula": "RbI", "space_group": "Fm-3m", "share_of_atoms": 0.5, "formation_energy_eV_per_atom": -1.71, "structure_is_from": "the Materials Project"}, {"formula": "KI", "space_group": "Fm-3m", "share_of_atoms": 0.333, "formation_energy_eV_per_atom": -1.693, "structure_is_from": "the Materials Project"}, {"formula": "InI", "space_group": "Cmcm", "share_of_atoms": 0.167, "formation_energy_eV_per_atom": -0.522, "structure_is_from": "the Materials Project"}], "energy_above_that_mixture_meV_per_atom": 16}, "structure": {"cell": {"a": 22.001, "b": 5.043, "c": 10.109, "beta": 103.22}, "sites": [["Rb", "2a", 0, 0, 0], ["Rb", "4i", 0.3341, 0, 0.6653], ["K", "4i", 0.3334, 0, 0.1662], ["In", "2c", 0, 0, 0.5], ["I", "4i", 0.1637, 0, 0.591], ["I", "4i", 0.1693, 0, 0.0777], ["I", "4i", 0.4969, 0, 0.2576]], "relaxed_in": "r²SCAN+rVV10", "before_relaxation": {"source": "a calculated one from the Alexandria database", "space_group": "C2/m", "cell": {"a": 22.516, "b": 5.157, "c": 10.351, "beta": 103.29}, "sites": [["Rb", "2a", 0, 0, 0], ["Rb", "4i", 0.3338, 0, 0.6669], ["K", "4i", 0.3336, 0, 0.1684], ["In", "2c", 0, 0, 0.5], ["I", "4i", 0.1634, 0, 0.5882], ["I", "4i", 0.1691, 0, 0.0766], ["I", "4i", 0.4973, 0, 0.2589]]}}, "notes_on_the_results": {"notes": ["Through its 6 I, In shares edges with 2 In. That count leaves out Rb and K.", "No moments survive from a start with parallel spins.", "The band gap is direct, at the zone-boundary point k = (1, 0, −0.5). The valence bands are as high at a point near k = (0.73, 0.25, −0.09), to within 0.01 eV. Here k is in the reciprocal axes of the conventional cell."], "on_the_method": {"known_error": "On compounds with a large volume per atom in our tests, it missed measured formation enthalpies by 0.06 eV per atom and volumes by 1.7% on average. Its competing phases and elements may have used any of our builds. Put on one zero, their energies agreed within 0.13 meV per atom in nine of ten, but about one magnetic run in fifty ended in another state."}}, "run_times": {"relaxation_and_ground_state": ["The learned potential PET-MAD, first guess at the structure, which DFT may not use (12 atoms): 11 s on 4 vCPUs (Intel Xeon).", "Our DFT code, r²SCAN+rVV10 single point (12 atoms, 25 k-points, spin-polarised): 5 s on 16 vCPUs (AMD EPYC).", "Our DFT code, r²SCAN+rVV10 single point (12 atoms, 15 k-points): 20 s on 4 vCPUs (Intel Xeon).", "Our DFT code, r²SCAN+rVV10 relaxation, 2 runs (12 atoms): 8 s (25 k-points, 6 steps) and 15 s (80 k-points, 2 steps) on 16 vCPUs.", "Our DFT code, r²SCAN+rVV10 single point with band energies, 3 runs (12 atoms, 25 k-points): from 5 s (bands at 15 k-points) to 11 s (bands at 50 k-points) on 16 vCPUs, summing to 23 s.", "Our DFT code, r²SCAN+rVV10+SOC single point with band energies (12 atoms, 15 k-points, bands at 12 k-points): 52 s on 16 vCPUs (AMD EPYC).", "Together these used 30 vCPU-minutes."]}}